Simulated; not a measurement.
{"formula": "Li3AlF6", "space_group": "C2/c", "property": "refractive index and optical absorption", "method": {"name": "r²SCAN by independent particles, moved to HSE06's gap, without excitons, local fields, phonons or spin–orbit coupling", "program": "dft", "known_error": "In our tests on 54 crystals with direct gaps over 1.2 eV, it missed the refractive index measured below the gap by 3% on average, while Abbe numbers were about a quarter too high, and absorption near the edge was often only half the measured."}, "notes": ["The onsets rest on HSE06's gap, which is too narrow in such halides, and leave out excitons, which lower a real edge and so take back part of that error. In our tests on five, that gap lay from 1.5 eV under the measured edge of absorption to 0.3 above it.", "The remaining notes are on the crystal's structure and ground state.", "The gap of a halide in r²SCAN is typically 25 to 35% too narrow, by our tests."], "values": {"refractive_index_at_long_wavelengths": 1.36, "electronic_permittivity": 1.86, "refractive_index_at_589_nm": 1.37, "birefringence_at_long_wavelengths": 0.003, "birefringence_at_589_nm": 0.003, "abbe_number": 140, "onset_of_direct_absorption_at_1_per_μm_eV": 10.66, "onset_above_band_gap_eV": 0.21, "onset_of_direct_absorption_at_10_per_μm_eV": 11.13, "direct_absorption_at_589_nm_per_μm": 0, "efficiency_of_an_ideal_solar_cell_0.5_μm_thick_by_direct_absorption_percent": 0.0}, "measured": ["Measured on Li3AlF6 (Pna21): refractive index 1.3714."], "structure": {"cell": {"a": 14.094, "b": 8.365, "c": 9.79, "beta": 94.86}, "sites": [["Li", "4e", 0, 0.1885, 0.25], ["Li", "8f", 0.0225, 0.3493, 0.5394], ["Li", "8f", 0.1407, 0.147, 0.7684], ["Li", "8f", 0.168, 0.2911, 0.0529], ["Li", "8f", 0.2022, 0.1409, 0.4322], ["Al", "4a", 0, 0, 0], ["Al", "8f", 0.1627, 0.4975, 0.2966], ["F", "8f", 0.07, 0.0035, 0.1608], ["F", "8f", 0.0717, 0.1592, 0.437], ["F", "8f", 0.0759, 0.1561, 0.9385], ["F", "8f", 0.0809, 0.4928, 0.9295], ["F", "8f", 0.0955, 0.3436, 0.2024], ["F", "8f", 0.1016, 0.3474, 0.6974], ["F", "8f", 0.2303, 0.3444, 0.8868], ["F", "8f", 0.2352, 0.3494, 0.3922], ["F", "8f", 0.2495, 0.4812, 0.1674]], "relaxed_in": "r²SCAN", "starting_structure": "a calculated one from the Materials Project"}, "ground_state": {"method": "r²SCAN", "program": "dft", "energy_above_hull_meV_per_atom": 0, "magnetic_order": "none"}, "notes_on_the_results": {"notes": ["Every transition is moved up by 1.43 eV, which makes the least direct gap 10.46 eV, as in HSE06. That is also its band gap, to within 0.02 eV.", "The transition across r²SCAN's least direct gap, at Γ, is forbidden or nearly so: its Kane energy 2|p|²/m is under 0.01 eV. The first transition at that point whose mean Kane energy is 1 eV or more lies 0.30 eV higher.", "Some polarisation reaches 1 per μm at 10.55 eV, and at 10.78 eV all of them do, a spread of 0.22 eV. The first polarisation lies at 29° from a and the last at 38° from c, 86° apart.", "Up to 17 eV, the mean ε₂, smoothed by 0.1 eV, has a peak of 1.3 at 15.9 eV."]}, "run_times": {"this_property": ["HSE06 single point with band energies (60 atoms, 16 k-points, bands at 3 k-points): 44 s on 16 vCPUs (AMD EPYC).", "r²SCAN single point with independent-particle optics (60 atoms, 36 k-points, 339 bands, k·p interpolation between the k-points): 96 s on 16 vCPUs (Intel Xeon).", "r²SCAN single point with independent-particle optics (60 atoms, 36 k-points, 1 k-point for the optics, 126 empty bands): 34 s on 16 vCPUs (Intel Xeon).", "Together these used 46 vCPU-minutes."]}}